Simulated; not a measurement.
{"material": "amorphous Si₇₉H₂₁ at 2.191 g/cm³", "family": "covalent amorphous films", "design": {"base": "Si", "second": "H", "second_percent": 21, "third": null, "third_percent": 0, "fourth": null, "fourth_percent": 0, "packing": 98}, "nominal_atomic_percent": {"H": 21.0, "Si": 79.0}, "method": "Learned potentials (NEPs) cooled 6 melts of about 114 atoms (starting temperature 2100 to 2200 K) at 4.5 to 78 K/ps, at the design's density. Of several coolings of each, the amorphous one of lowest energy was annealed by the learned potential PET-MAD. The amorphous ones were 6 from NEP89. r²SCAN+rVV10 then relaxed each glass's atoms at 0 K. Springs hindered gas molecules from forming while it was hot, and where there is Si they also hinder any O from bonding to C or H. The density is an input. So fast a quench leaves far more dangling bonds than a real film has, and the composition may really crystallise or unmix. VASP then calculated the cells in r²SCAN+rVV10 at one k-point, without spin. A cell counts as relaxed if no force is over 0.15 eV/Å. A learned potential proposes how the ions follow a strain or a field, and directions in which it slides are pinned. That can leave one cell's modulus a fifth too high. The moduli are Voigt's averages, an upper bound. Neighbours are counted within 0.4 Å of the sum of their covalent radii but not across four-membered rings, and their means are over the atoms other than hydrogen. The mean bond length averages each kind of bond's median, and leaves out bonds to hydrogen. The formation energy is from the elements' crystals and molecules, whose runs had their own cutoff and k-meshes, with no correction. The electrons' responses are plain r²SCAN's. The spectrum is of independent electrons on a finer mesh, with the empty bands raised by HSE06's shift. The index is at 633 nm, from ε∞ in a finite field, with that spectrum's dispersion. A defect's absorption can pull a cell's index below √ε∞.", "check_against_measurements": {"summary": "Against measurements on deposited films, at their measured densities, this method's mean error, and its root-mean-square error in a change, were: Young's modulus 15% high and 31% (9 cases, and 4 with no value); index 31% high and 76% (10 cases, and 7 with no value); dielectric constant κ 4% low and 23% (13 cases, and 1 with no value). Over amorphous materials of all sorts, they were 1% high and 2% for 50 bond lengths, and 1% high and 13% for 53 coordination numbers. The index did no better than predicting no change. No formation energy or thermal conductivity was compared.", "properties": {"Young's modulus": {"bar": "missed, with an error in a change of 31%, against a bar of 22% and 143% for predicting no change", "least_change_taken_as_resolved": "37%"}, "dielectric constant κ": {"bar": "missed, with an error in a change of 23%, against a bar of 15% and 40% for predicting no change", "least_change_taken_as_resolved": "27%"}, "mean bond length": {"bar": "missed, with an error in a change of 2.7% among films, against a bar of 2% and 22% for predicting no change", "least_change_taken_as_resolved": "4%"}, "mean coordination number": {"bar": "missed, with an error in a change of 13% (15% among films), against a bar of 10% and 69% for predicting no change", "least_change_taken_as_resolved": "17%"}}, "failed": {"refractive index": "an error in a change of 76%, against a bar of 3.5% and 18% for predicting no change"}}, "density_g_per_cm3": {"mean": 2.191, "standard_error": 0.0, "cells": 6}, "youngs_modulus_gpa": {"mean": 95.163, "standard_error": 1.96, "cells": 6}, "refractive_index": {"mean": 3.891, "standard_error": 0.083, "cells": 4}, "static_dielectric_constant": {"mean": 13.947, "standard_error": 1.279, "cells": 4}, "mean_coordination": {"mean": 3.978, "standard_error": 0.008, "cells": 6}, "mean_bond_length_angstrom": {"mean": 2.339, "standard_error": 0.003, "cells": 6}, "formation_energy_ev_per_atom": {"mean": 0.228, "standard_error": 0.004, "cells": 6}, "pressure_gpa": {"mean": 2.364, "standard_error": 0.381, "cells": 6}, "reuss_lower_bound_on_youngs_modulus_gpa": 92.598, "neighbours": {"H": {"Si": {"number": 1.014, "median_distance_angstrom": 1.492}}, "Si": {"H": {"number": 0.269, "median_distance_angstrom": 1.492}, "Si": {"number": 3.709, "median_distance_angstrom": 2.339}}}, "notes_on_the_results": {"remarks": ["HSE06's highest filled and lowest empty levels at Γ, which may be a defect's, lie 0.74, 0.68, 1.17, 1.36 eV apart in the cells. It puts the six levels on each side of the gap 0.39 eV further apart, on average, than r²SCAN does.", "The cells' own indices are 3.665, 3.873, 3.974, 4.052.", "These cells' mean spectrum absorbs at the index's wavelength (α is about 90,000 cm⁻¹), so that figure is the real part."]}, "run_times": ["melt and quenches on learned NEPs in LAMMPS, and an anneal on PET-MAD-S 1.6, 6 runs (114 to 115 atoms): 4,918 to 7,223 s each on 4 vCPUs (AMD EPYC).", "r²SCAN+rVV10 relaxation in VASP, 6 runs (114 to 115 atoms): 326 to 775 s each on 16 vCPUs (AMD EPYC, Intel Xeon).", "r²SCAN response to a field in VASP, 4 runs (114 to 115 atoms): 710 to 2,868 s each on 16 vCPUs (AMD EPYC, Intel Xeon).", "r²SCAN+rVV10 force constants in VASP, 4 runs (114 to 115 atoms): 293 to 716 s each on 16 vCPUs (AMD EPYC, Intel Xeon).", "r²SCAN+rVV10 elastic constants in VASP, 6 runs (114 to 115 atoms): 420 to 808 s each on 16 vCPUs (AMD EPYC, Intel Xeon).", "HSE06 levels in VASP, 4 runs (114 to 115 atoms): 59 to 108 s each on 16 vCPUs (AMD EPYC, Intel Xeon).", "r²SCAN optical spectrum in VASP, 4 runs (114 to 115 atoms): 306 to 372 s each on 16 vCPUs (AMD EPYC)."]}